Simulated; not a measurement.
{"formula": "Ba3MnTi2O9", "space_group": "P6_3mc", "property": "lattice thermal conductivity", "of": {"temperature_K": 600}, "method": {"name": "the phonons' Boltzmann equation with three-phonon, four-phonon and isotope scattering but none by spins, and wave-like tunnelling between branches, on forces from r²SCAN+U", "program": "The DFT code, phono3py 4.13 and FourPhonon 1.3, with our own scripts for the force constants", "known_error": "In our test of r²SCAN near 300 K on 7 crystals with such strongly damped phonons, it was typically a factor of 1.4 from the measured value, and mostly too low. None of those was a metal or a magnet, or held hydrogen."}, "notes": ["The crystal is taken as perfectly ordered, and any mixing of its elements on one kind of site, as in a solid solution, would usually lower the conductivity, and greatly if their masses differ widely.", "The conductivity is a mean over directions, for the perfect lattice as it is at 0 K, whether or not that survives to this temperature.", "The force constants were fitted to the forces in 24 randomly displaced supercells, with Born charges found by perturbation theory with PBEsol+U, on the crystal as relaxed in that, with a U of 3.9 eV on Mn.", "The strongest bonds set the cubic forces' share, which says little of a loosely held atom.", "The carriers' medians are weighted by the heat that each mode carries, and that of the free path needn't be the product of the other two. These medians follow whichever modes still carry the heat, so more scattering can raise them.", "Branches are counted from the lowest at each wavevector.", "The phonons' mesh has 147 wavevectors, and a listed mode's share of the heat is that of all its equivalent wavevectors together. The modes nearest Γ also stand for the longer waves that the mesh misses, so their shares, and those of the lowest frequencies, depend on the mesh.", "Tunnelling between branches is in the conductivity, and is left out of the shares of the heat and of the medians.", "An element's sites are numbered in the order in which the structure lists them.", "The heat capacity and the diffusivity too are the vibrations' alone.", "Wavevectors q are in the reciprocal axes of the conventional cell.", "The remaining notes are on the crystal's structure and ground state.", "In our tests on oxides, the gap in r²SCAN with a U missed measured ones by 0.5 eV on average, and was about as often too wide as too narrow.", "r²SCAN+U can choose the wrong magnetic order, or give one to a crystal that really has none."], "caution": "Some of these results are doubtful; see the notes after them.", "values": {"conductivity_W_per_m_K": 2.7, "conductivity_by_axis_W_per_m_K": {"a": 2.7, "b": 2.7, "c": 2.9}, "isotopically_pure_conductivity_W_per_m_K": 2.7, "conductivity_in_100_nm_grains_W_per_m_K": 2.3, "conductivity_by_axis_within_one_100_nm_grain_W_per_m_K": {"a": 2.2, "b": 2.2, "c": 2.3}, "frequency_below_which_heat_is_carried_in_100_nm_grains_cm-1": {"50%": 63, "90%": 252}, "percent_of_heat_by_the_lowest_three_branches_in_100_nm_grains": 55, "lattice_thermal_diffusivity_mm2_per_s": 0.92, "isochoric_heat_capacity_MJ_per_m3_K": 2.98, "heat_carriers": {"median_free_path_nm": 24, "median_speed_km_per_s": 3.2, "median_lifetime_ps": 6.5, "percent_of_heat_capacity_that_carries_half_the_heat": 0.39}, "frequency_below_which_heat_is_carried_cm-1": {"50%": 61, "90%": 220}, "percent_of_heat_by_frequency_cm-1": {"0 to 50": 34, "50 to 100": 46, "100 to 150": 4, "150 to 200": 4, "200 to 250": 4, "250 to 300": 2, "300 to 350": 2, "over 350": 4}, "percent_of_heat_by_branch": {"1": 20, "2": 25, "3": 16, "4": 3, "5": 14, "6": 0, "7 to 90": 22}, "modes_that_carry_the_most_heat": [{"branch": 3, "at": "q = (1/7, 0, 0)", "equivalent_wavevectors": 6, "frequency_cm-1": 61, "speed_km_per_s": 5.8, "lifetime_ps": 8.2, "percent_of_heat": 11.5}, {"branch": 2, "at": "q = (1/7, 0, 1/3)", "equivalent_wavevectors": 12, "frequency_cm-1": 49, "speed_km_per_s": 3.4, "lifetime_ps": 14, "percent_of_heat": 11.2}, {"branch": 5, "at": "q = (1/7, 0, 1/3)", "equivalent_wavevectors": 12, "frequency_cm-1": 75, "speed_km_per_s": 4.7, "lifetime_ps": 4.7, "percent_of_heat": 7.2}, {"branch": 1, "at": "q = (1/7, 0, 1/3)", "equivalent_wavevectors": 12, "frequency_cm-1": 44, "speed_km_per_s": 3.2, "lifetime_ps": 8.9, "percent_of_heat": 6.6}, {"branch": 5, "at": "q = (0, 0, 1/3)", "equivalent_wavevectors": 2, "frequency_cm-1": 54, "speed_km_per_s": 6.0, "lifetime_ps": 14, "percent_of_heat": 6.3}, {"branch": 2, "at": "q = (1/7, 0, 0)", "equivalent_wavevectors": 6, "frequency_cm-1": 36, "speed_km_per_s": 3.5, "lifetime_ps": 12, "percent_of_heat": 6.0}, {"branch": 1, "at": "q = (1/7, 0, 0)", "equivalent_wavevectors": 6, "frequency_cm-1": 33, "speed_km_per_s": 3.2, "lifetime_ps": 14, "percent_of_heat": 5.7}, {"branch": 1, "at": "q = (0, 0, 1/3)", "equivalent_wavevectors": 2, "frequency_cm-1": 26, "speed_km_per_s": 3.2, "lifetime_ps": 16, "percent_of_heat": 2.1}], "heat_capacity_weighted_anharmonic_linewidth_percent_of_frequency": 4.5, "cubic_forces_at_classical_thermal_displacements_percent_of_harmonic": 20, "four_phonon_percent_of_heat_carrying_phonons_scattering": 9, "tunnelling_percent_of_conductivity": 28}, "structure": {"cell": {"a": 5.696, "c": 13.942}, "sites": [["Ba", "2a", 0, 0, 0], ["Ba", "2b", "1/3", "2/3", 0.1533], ["Ba", "2b", "1/3", "2/3", 0.8403], ["Mn", "2b", "1/3", "2/3", 0.5918], ["Ti", "2a", 0, 0, 0.2439], ["Ti", "2b", "1/3", "2/3", 0.4009], ["O", "6c", 0.1661, 0.8339, 0.3345], ["O", "6c", 0.1662, 0.8338, 0.6725], ["O", "6c", 0.48, 0.52, 0.5068]], "relaxed_in": "r²SCAN+U (U = 1.7 eV on Mn and 1.4 eV on Ti)", "starting_structure": "a calculated one from the Open Quantum Materials Database"}, "ground_state": {"method": "r²SCAN+U", "program": "dft", "energy_above_hull_meV_per_atom": 2, "magnetic_order": "antiferromagnetic"}, "notes_on_the_results": {"notes": ["The forces are those of the antiferromagnetic state that was calculated, at 0 K. Its spins then have less symmetry than the crystal, so the fit averages the force constants over their domains, and misses the harmonic forces by 0.4%. Heat that the spins carry is left out, and so is their scattering of phonons. That scattering would lower the lattice's part, above all where the spins are disordered. In our test at 300 K, MnF₂, MnO and MnTe, and NiO and Fe₂O₃ with a U, came out at 0.7 to 1.4 times their measured conductivities, but Cr₂O₃ at 3.4 times.", "The conductivity would be 7% higher without four-phonon scattering, and unchanged in the relaxation-time approximation.", "Our own correction for the longest sound waves, which phono3py's mesh samples poorly, gives 16% of the conductivity.", "The grains' walls are taken to scatter every phonon. The conductivity in grains includes 0.76 W/(m K) of tunnelling, which was calculated again with the walls' scattering added to the modes' widths. The values by axis within one grain include tunnelling.", "Tunnelling isn't calculated again for the mean values without four-phonon scattering and with one isotope of each element, but is held at 0.76 W/(m K).", "By the fitted force constants, the lowest optical mode at Γ is 66 cm⁻¹, moving the atoms mostly perpendicular to c, with 63% of its kinetic energy on Ba (37% on Ba2 and 24% on Ba3), 15% on Ti (13% on Ti1) and 12% on O; and the lowest mode of the waves that double the cell, at A, is 39 cm⁻¹, moving the atoms mostly perpendicular to c, with 61% of its kinetic energy on Ba (22% on Ba2 and 21% on Ba3), 18% on O and 13% on Ti. Under 40 cm⁻¹ the fit can be off by tens of cm⁻¹, and can hide a weak instability. A mode can be low because its atoms are heavy, so these shares needn't show which atom is held most loosely.", "At 600 K its phonons are strongly damped. Heat then also shifts their frequencies, which is left out, and can change the value by a third or more.", "A separate calculation of its harmonic spectrum, by frozen waves, found no imaginary mode at its own wavevectors."]}, "run_times": {"this_property": ["Drawing of randomly displaced supercells: 4 s on 4 vCPUs (AMD EPYC).", "r²SCAN+U single point, 28 runs (spin-polarised): from 47 s (180 atoms, 2 k-points) to 3.7 min (300 atoms, 2 k-points) on 16 vCPUs (AMD EPYC), summing to 57 min.", "PBEsol+U single point (60 atoms, 12 k-points, spin-polarised): 75 s on 4 vCPUs (AMD EPYC).", "PBEsol+U single point (60 atoms, 60 k-points, spin-polarised): 46 s on 16 vCPUs (AMD EPYC).", "PBEsol+U relaxation (60 atoms, 12 k-points, spin-polarised, 7 steps): 35 s on 16 vCPUs (AMD EPYC).", "PBEsol+U single point with band energies, 3 runs (60 atoms, 60 k-points, spin-polarised): from 61 s (bands at 7 k-points) to 1.7 min (bands at 37 k-points) on 16 vCPUs (AMD EPYC), summing to 4.0 min.", "PBEsol+U DFPT permittivity and Born charges with their ground state (60 atoms, 24 k-points, further k-points of its own for the field's response, spin-polarised): 2.8 min on 16 vCPUs (AMD EPYC).", "phono3py and FourPhonon, phonon Boltzmann transport with three-phonon scattering and randomly sampled four-phonon processes, after a fit of force constants to given forces (30 atoms, 147 three-phonon q-points): 3.4 min on 16 vCPUs (AMD EPYC).", "Together these used 18 vCPU-hours."]}}